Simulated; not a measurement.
{"formula": "CuGaS2", "space_group": "I-42d", "property": "relaxed structure and ground state", "method": {"name": "PBE0", "program": "dft", "in_general": "The crystal is relaxed with density functional theory in a plane-wave PAW code, using PBE0, a hybrid functional with a quarter of exact exchange, with spin. DFT starts from a learned potential's guess (PET-MAD or PET-OMat) where that lies near the starting structure, and from the starting structure too where the guess goes far. A few collinear magnetic orders are tried wherever a moment survives, and the relaxation keeps the starting symmetry unless such an order lowers it. All this is at 0 K, for perfectly ordered crystals, without zero-point energy, spin–orbit coupling, a Hubbard U or long-range dispersion forces. Here r²SCAN relaxes each crystal first and searches its magnetic orders. PBE0 then relaxes it again on a coarser k-mesh, and its energy is corrected to the usual mesh by the change that r²SCAN shows between the two. In HSE06, where we tested it, that leaves an error of about 2 meV per atom in an insulator, and up to 20 in a metal. Where both functionals give a crystal no moments and a gap of over 0.15 eV, and r²SCAN shows that the coarser mesh displaces its structure, that is corrected in the same way."}, "structure": {"cell": {"a": 5.358, "c": 10.529}, "sites": [["Cu", "4a", 0, 0, 0], ["Ga", "4b", 0, 0, 0.5], ["S", "8d", 0.2553, 0.25, 0.125]], "relaxed_in": "PBE0", "starting_structure": "a measured one from the Crystallography Open Database", "before_relaxation": {"space_group": "I-42d", "cell": {"a": 5.347, "c": 10.474}, "sites": [["Cu", "4a", 0, 0, 0], ["Ga", "4b", 0, 0, 0.5], ["S", "8d", 0.2538, 0.25, 0.125]]}}, "values": {"volume_Å3_per_atom": 18.89, "density_g_per_cm3": 4.34, "formation_energy_eV_per_atom": -0.747, "band_gap_eV": 2.83, "least_direct_gap_eV": 2.83, "magnetic_order": "none"}, "measured": ["Measured at an unlisted temperature: a = 5.347 Å and c = 10.474 Å (Abrahams and Bernstein, The Journal of Chemical Physics, 1973; COD 9009886). The relaxed volume is 0.9% larger. In the measured cell, the relaxed fractional coordinates put every atom within 0.01 Å of its measured place."], "notes_on_the_results": {"notes": ["Relaxed CuGaS₂: space group I-42d, 8 atoms in the primitive cell, 18.89 Å³ per atom, 4.34 g/cm³", "Neighbours: Cu has 4 S at 2.32 Å [CuS₄ tetrahedron]. Ga has 4 S at 2.29 Å [GaS₄ tetrahedron]. S has 2 Ga at 2.29 Å and 2 Cu at 2.32 Å. The shortest Cu–Cu distance is 3.76 Å, Cu–Ga 3.76 Å and Ga–Ga 3.76 Å.", "Formation energy: −0.747 eV per atom, from fcc Cu (space group Fm-3m), α-Ga (space group Cmce) and orthorhombic S₈ (space group Fddd).", "Magnetism: no moments.", "r²SCAN had relaxed the crystal to 18.59 Å³ per atom.", "Band gap (PBE0): 2.83 eV, direct, at Γ. On this structure r²SCAN's gap is 1.24 eV, and direct."]}, "run_times": {"this_calculation": ["r²SCAN single point, 4 runs (8 atoms): from 3 s (32 k-points) to 11 s (75 k-points, spin-polarised) on 4 vCPUs, summing to 27 s.", "r²SCAN relaxation (8 atoms, 75 k-points, 4 steps): 11 s on 4 vCPUs (Intel Xeon 6975P-C).", "PBE0 relaxation (8 atoms, 32 k-points, 4 steps): 56 s on 16 vCPUs (Intel Xeon).", "r²SCAN single point with band energies, 2 runs (8 atoms, 75 k-points): 4 s (bands at 3 k-points) and 10 s (bands at 61 k-points) on 4 vCPUs (Intel Xeon).", "PBE0 single point (8 atoms, 5×5×5 k-mesh): 61 s on 16 vCPUs (Intel Xeon).", "Together these used 35 vCPU-minutes."]}}